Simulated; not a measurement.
{"formula": "Mn2C", "space_group": "Pnnm", "property": "Bader charges", "method": {"name": "r²SCAN, with Bader's analysis of the density", "program": "our DFT code", "known_error": "In our tests on over 100 crystals, our DFT code's and VASP's mean charges of an element differed by 0.01 e in the median, and by about 0.3 e at most, in perchlorates, where our DFT code's match a calculation with all the electrons."}, "notes": ["A Bader charge is not an oxidation state: in a salt it's usually smaller, and in an alloy it also counts how the atoms share the space.", "Our own script averages the atoms' charges, and gives any maximum of the density on a bond between two like atoms of a non-metal or metalloid to those atoms.", "Electrons between the atoms, as in an electride, count as an atom's unless the density has a maximum there.", "The remaining notes are on the crystal's structure and ground state.", "r²SCAN can give a metal moments that are too large, or that the real one lacks, and can choose the wrong order."], "structure": {"cell": {"a": 4.606, "b": 4.713, "c": 2.92}, "sites": [["Mn", "4g", 0.287, 0.3119, 0], ["C", "2a", 0, 0, 0]], "relaxed_in": "r²SCAN", "starting_structure": "a calculated one, made by putting other elements into a structure from the Materials Project or the Crystallography Open Database and relaxing it with the learned potential PET-OMat"}, "values": {"mean_charges_e": {"Mn": 0.77, "C": -1.55}, "mean_basin_volumes_Å3": {"Mn": 10.8, "C": 10.1}}, "ground_state": {"method": "r²SCAN", "program": "our DFT code", "energy_above_hull_meV_per_atom": 0, "magnetic_order": "ferromagnetic"}, "run_times": {"this_property": ["Our DFT code, r²SCAN single point with Bader charges (6 atoms, 1,344 k-points, spin-polarised): 65 s on 4 vCPUs (AMD EPYC)."]}}